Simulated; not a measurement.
{"formula": "CsMo2O2(PO4)(P2O7)", "space_group": "P2_1", "property": "magnetic ground state among collinear orders", "method": {"name": "r²SCAN+U (U = 2.7 eV on Mo)", "program": "dft", "known_error": "On oxides and halides with a U in our tests, it told rightly whether a magnet has a net moment or is an antiferromagnet in 158 of 184, missed measured ordered moments by 0.3 μB on average, and gave an order to 10 of 11 that really have none. Its competing phases and elements may have used any of our builds. Put on one zero, their energies agreed within 0.13 meV per atom in nine of ten, but about one magnetic run in fifty ended in another state."}, "notes": ["The moments are spins alone, and a site's is that within a sphere whose radius is about 0.4 of its atom's shortest bond. That holds only a third to three quarters of a 4d or 5d ion's spin.", "A label such as Mo1 counts that element's sites, in the structure's order.", "The gap in r²SCAN+U may be too narrow, but a U on Mo or W can also open a gap in a crystal that is really a metal.", "A U can give moments to a compound with one d electron that really has none, as it does the metal SrVO₃, and VO₂, whose ions really pair."], "caution": "Some of these results are doubtful; see the notes after them.", "structure": {"cell": {"a": 6.411, "b": 19.713, "c": 9.888, "beta": 106.81}, "sites": [["Cs", "2a", 0.2178, -0.0001, 0.1301], ["Cs", "2a", 0.23, 0.1721, 0.5032], ["Mo", "2a", 0.0611, 0.7917, 0.8918], ["Mo", "2a", 0.1441, 0.502, 0.5733], ["Mo", "2a", 0.3575, 0.8307, 0.446], ["Mo", "2a", 0.44, 0.548, 0.1305], ["P", "2a", 0.0106, 0.0811, 0.7768], ["P", "2a", 0.0974, 0.3463, 0.4556], ["P", "2a", 0.2412, 0.7029, 0.209], ["P", "2a", 0.2615, 0.6345, 0.8077], ["P", "2a", 0.4016, 0.9902, 0.5313], ["P", "2a", 0.4838, 0.2569, 0.2007], ["O", "2a", 0.0288, 0.6611, 0.2161], ["O", "2a", 0.0442, 0.5618, 0.3763], ["O", "2a", 0.0504, 0.3099, 0.3142], ["O", "2a", 0.0583, 0.8182, 0.4662], ["O", "2a", 0.0662, 0.8716, 0.9463], ["O", "2a", 0.0778, 0.4234, 0.4354], ["O", "2a", 0.0913, 0.6837, 0.8252], ["O", "2a", 0.1243, 0.546, 0.1394], ["O", "2a", 0.1634, 0.7535, 0.0918], ["O", "2a", 0.1744, 0.0112, 0.4376], ["O", "2a", 0.1851, 0.597, 0.6666], ["O", "2a", 0.2081, 0.4578, 0.7232], ["O", "2a", 0.2451, 0.2636, 0.1167], ["O", "2a", 0.2499, 0.0734, 0.8605], ["O", "2a", 0.281, 0.8744, 0.2953], ["O", "2a", 0.3246, 0.7367, 0.3531], ["O", "2a", 0.3253, 0.3254, 0.5459], ["O", "2a", 0.3387, 0.5831, 0.9258], ["O", "2a", 0.3732, 0.7906, 0.8782], ["O", "2a", 0.4062, 0.6526, 0.1871], ["O", "2a", 0.4153, 0.9154, 0.5721], ["O", "2a", 0.4419, 0.4677, 0.0792], ["O", "2a", 0.4484, 0.5096, 0.5589], ["O", "2a", 0.4576, 0.0354, 0.6617], ["O", "2a", 0.4659, 0.7761, 0.6455], ["O", "2a", 0.4747, 0.6759, 0.8027]], "relaxed_in": "r²SCAN+U (U = 2.7 eV on Mo)", "starting_structure": "a calculated one from the Materials Project"}, "values": {"magnetic_order": "ferrimagnetic", "kind_of_order_is_decided_in_this_method": false, "net_moment_μB_per_formula_unit": 0.0, "site_moments_μB": {"Mo1": 0.43, "Mo2": -0.43, "Mo3": 0.43, "Mo4": -0.43, "O5": -0.1, "O12": 0.1, "O15": -0.1, "O22": 0.1}, "list_of_orders": [{"order": "spins opposed in all of the Mo2–Mo3 pairs at 4.63 Å, all of the Mo1–Mo3 pairs at 5.31 Å, none of the Mo1–Mo4 pairs at 5.59 Å and all of the Mo3–Mo4 pairs at 6.48 Å", "energy_meV_per_magnetic_atom": -3.6}, {"order": "spins opposed in all of the Mo2–Mo3 pairs at 4.63 Å, all of the Mo1–Mo3 pairs at 5.31 Å, all of the Mo1–Mo4 pairs at 5.59 Å and none of the Mo3–Mo4 pairs at 6.48 Å", "energy_meV_per_magnetic_atom": -3.5}, {"order": "spins opposed in all of the Mo2–Mo3 pairs at 4.63 Å, none of the Mo1–Mo3 pairs at 5.31 Å, none of the Mo1–Mo4 pairs at 5.59 Å and none of the Mo3–Mo4 pairs at 6.48 Å", "energy_meV_per_magnetic_atom": -3.3}, {"order": "the ground state's order (spins opposed in all of the Mo2–Mo3 pairs at 4.63 Å, none of the Mo1–Mo3 pairs at 5.31 Å, all of the Mo1–Mo4 pairs at 5.59 Å and all of the Mo3–Mo4 pairs at 6.48 Å)", "energy_meV_per_magnetic_atom": -3.2}, {"order": "parallel spins", "energy_meV_per_magnetic_atom": 0}]}, "ground_state": {"method": "r²SCAN+U", "program": "dft", "energy_above_hull_meV_per_atom": 0}, "notes_on_the_results": {"notes": ["By their coarse meshes of k-points, the list's energies can be several meV off.", "The magnetic order is undecided, since the lowest states are too close to rank with confidence. One of them has a net moment of 1.0 μB per formula unit, and the values are for another. Its opposed Mo moments are equal, as in an antiferromagnet, and it counts as ferrimagnetic only because no symmetry relates their sites. Spins are opposed in all of the Mo2–Mo3 pairs at 4.63 Å and in all at 4.69 Å.", "No state is clearly lower than this one, of those found from 54 collinear starts. The list's distances and energies, per Mo, are from rougher runs with fewer k-points, on the structure relaxed from parallel spins. With the full k-points, and relaxed only where that promised a gain, this state lies 3.2 meV per Mo below parallel spins. Relaxing this order promised next to no gain, so its structure is the one to which the parallel start relaxed. The list leaves out further states, from −3.2 up.", "The electrons with a U may settle in several states, and this is the lowest that a search found in this cell."]}}